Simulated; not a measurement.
{"formula": "ScPdBi", "space_group": "F-43m", "property": "vacancy", "of": {"defect": "Sc vacancy", "charge": 0}, "method": {"name": "r²SCAN supercell, relaxed in a fixed cell", "program": "dft", "known_error": "In 25 pure metals the vacancy's energy was 0.3 eV from the measured one on average and up to 1.1 eV off, and five vacancies other than O's in compounds with a gap were 0.2 to 1.1 eV too low; no alloy or metallic compound was checked, and of magnetic compounds only two oxides, whose O vacancies were 0.3 and 0.9 eV too high."}, "notes": ["Only the neutral defect was calculated, though in a crystal with a gap a charged one may cost less.", "The values leave out spin–orbit coupling.", "The remaining notes are on the crystal's structure and ground state.", "The ground state's two gaps alone don't show whether spin–orbit coupling has inverted the bands.", "Without spin–orbit coupling, the gap in r²SCAN of a compound of Pb, Bi or Po can be far wider than the real one, as it is in PbTe and Bi₂Te₃."], "values": {"formation_energy_with_its_atom_put_in_its_element_eV": null, "element_as": null, "change_of_net_moment_muB": null}, "structure": {"cell": {"a": 6.469}, "sites": [["Sc", "4a", 0, 0, 0], ["Pd", "4c", 0.25, 0.25, 0.25], ["Bi", "4b", 0.5, 0.5, 0.5]], "relaxed_in": "r²SCAN", "starting_structure": "a calculated one from the Materials Project"}, "ground_state": {"method": "r²SCAN", "program": "dft", "energy_above_hull_meV_per_atom": 0, "magnetic_order": "none"}, "notes_on_the_results": {"notes": ["Its energy isn't settled. The electrons or holes that it frees crowd the bands of so small a supercell, which can make its energy far too high. In a supercell of 60 atoms that repeats every 12.1 Å, the calculation gave 2.19 eV for the vacancy, against hcp Sc (space group P6_3/mmc, ferromagnetic in r²SCAN, unlike the real metal; the moments lower that metal by about 40 meV per Sc atom). That is after 0.82 eV was taken off, by an estimate, for electrons or holes that crowd the bands. A lone vacancy's energy in this crystal may be very different, so nothing here counts as a value. A learned potential (PET-OMat) gave DFT its first guess."]}, "run_times": {"this_property": ["The learned potential PET-OMat, relaxations of a supercell with a vacancy (59 atoms, 1 defect position): 43 s on 16 vCPUs (AMD EPYC).", "r²SCAN relaxation in a fixed cell, 2 runs (2×2×2 k-mesh, 4 steps): 25 s (60 atoms) and 81 s (59 atoms) on 16 vCPUs (Intel Xeon).", "r²SCAN single point, 3 runs (59 atoms): from 38 s to 75 s (both of those: 2×2×2 k-mesh, spin-polarised) on 16 vCPUs (Intel Xeon), summing to 3.0 min.", "r²SCAN single point, 3 runs: from 6 s (3 atoms, 160 k-points) to 80 s (59 atoms, 2×2×2 k-mesh) on 4 vCPUs (Intel Xeon), summing to 96 s.", "Together these used 94 vCPU-minutes.", "Its runs, timed or not, include those on the perfect crystal, but not any shared ones behind its element's energy."]}}